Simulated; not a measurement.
{"material": "PdTe₂ on Cd₂SeTe(001)", "family": "metallic compounds on III–V and II–VI semiconductors", "design": {"semiconductor": "Cd2SeTe", "face": "(001)", "contact": "PdTe2"}, "name": "PdTe₂ on Cd₂SeTe(001)", "semiconductor": "Cd2SeTe", "semiconductor_face": "(001)", "contact": "PdTe2", "contact_structure": "relaxed from COD 2004955", "contact_space_group": "P-3m1", "spin": "none, so any magnetic order is left out", "terminating_element": null, "segregated_element": null, "method": "Periodic cells of alternating semiconductor and contact, each with two interfaces and its own orientation of the contact, which takes the strain. The learned potential PET-MAD chose each cell's endings and arrangement. Our DFT code then relaxed all but the semiconductor's middle in r²SCAN (PAW, 480 eV). A barrier joins r²SCAN's Fermi level to the bulk's HSE06 band edges through the electrostatic potential in that middle, with spin–orbit coupling in the valence edge. It and the interface energy are means of the cell's two interfaces. The interface energy is against the bulk semiconductor and the strained contact, whose strain energy is the learned potential's, at the chemical potentials given, which are in the middle of any range that is left free, and against the pure element for any added atoms. That with no reservoir has each cell at the potentials that favour it least, of those that the two crystals allow with the difference between the two mixed elements held as given. A relaxation has settled once its forces are under 0.12 eV/Å and the next step promises under 0.03 eV, or once they are under 0.35 eV/Å and two steps have gained under 0.03 eV.", "check_against_measurements": {"summary": "This method failed its comparison with measurements on such contacts. Against 47 published barriers of cleanly laid contacts on III–V crystals, nearly all pure metals and two on an antimony-covered face, it was 0.30 eV off (root mean square), and 0.19 eV too low on average. The difference between two contacts on one crystal was 0.22 eV off, which is worse than the 0.17 eV of predicting none, though the difference between two semiconductors under one metal did beat that. These compounds, the ordered alloys and interface energies are unchecked. So these values are this method's, and aren't known to be a real contact's.", "properties": {}}, "notes": ["every interface is clean and at 0 K; the search lets the outer 3 to 4 Å of each crystal mix, which for a reactive metal can take up most or all of the contact, as that may be only 11 Å thick", "the search is short and can miss the lowest arrangement, and the barriers have no image lowering or band bending", "the k-mesh is shifted to leave out the zone's centre, so states at a band's very edge aren't sampled; a negative barrier means that the Fermi level lies in the band, and its size is rough", "VASP supplied the band edges' small steps from the k-mesh to the true extrema, and the spin–orbit shift", "the two mixed elements' chemical potentials differ as the energies of formation of CdSe and CdTe do, or as nearly as the contact allows", "Cd₂SeTe is an ordered crystal, which stands for the alloy with equal parts", "a parent compound's calculated gap is 0.2 to 0.4 eV too narrow, so this crystal's is probably narrower than the real alloy's", "the comparison with measurements above has no II–VI crystal; in a separate one, electron barriers on ZnS, ZnTe and CdTe were nearly 0.4 eV too low"], "caution": "Some of these results are doubtful; see the notes after them.", "electron_barrier_eV": 0.52, "hole_barrier_eV": 0.58, "hse06_band_gap_eV": 1.1, "interface_energy_J_per_m2": 0.59, "interface_energy_with_no_reservoir_J_per_m2": 0.62, "values_are": "means over the cells", "cells_without_a_result": 0, "barrier_standard_error_eV": 0.15, "barrier_standard_error_is": "from the difference between a cell's two interfaces", "chemical_potentials_against_the_elements_eV": {"Cd": -0.85, "Se": -0.65, "Te": -0.25, "Pd": -0.51}, "cells": [{"contact_face": "(01-11)", "contact_strains_percent": [4.2, 0.8], "area_angstrom2": 81.0, "formula": "Cd33Pd15Se16Te46", "electron_barrier_eV": 0.53, "hole_barrier_eV": 0.57, "interface_energy_J_per_m2": 0.59, "rough_electron_barriers_at_the_semiconductors_upper_and_lower_faces_from_the_field_in_its_middle_eV": [0.42, 0.64], "k_mesh": [4, 4, 1], "largest_force_eV_per_angstrom": 0.114, "relaxation_settled": true, "thickest_mixed_layer_angstrom": 0.0, "contact_atoms": 45, "contact_atoms_over_3.6_angstrom_from_the_semiconductors": 32, "structure_from_the_learned_potential": {"lattice_angstrom": [[9.0, 0.0, 0.0], [0.0, 9.002, 0.0], [1.545, 0.486, 40.636]], "species": ["Te", "Te", "Te", "Te", "Te", "Pd", "Te", "Pd", "Pd", "Pd", "Pd", "Pd", "Te", "Te", "Te", "Te", "Te", "Te", "Cd", "Cd", "Te", "Te", "Te", "Te", "Cd", "Cd", "Cd", "Cd", "Se", "Se", "Se", "Se", "Cd", "Cd", "Cd", "Cd", "Te", "Te", "Te", "Te", "Cd", "Cd", "Cd", "Cd", "Se", "Se", "Se", "Se", "Cd", "Cd", "Cd", "Cd", "Te", "Te", "Te", "Te", "Cd", "Cd", "Cd", "Cd", "Se", "Se", "Se", "Se", "Cd", "Cd", "Cd", "Cd", "Te", "Te", "Te", "Te", "Cd", "Cd", "Cd", "Cd", "Se", "Se", "Se", "Se", "Cd", "Cd", "Cd", "Te", "Te", "Pd", "Te", "Te", "Pd", "Te", "Pd", "Te", "Pd", "Pd", "Te", "Pd", "Te", "Te", "Te", "Te", "Te", "Te", "Te", "Te", "Pd", "Pd", "Pd", "Te", "Te", "Te"], "cartesian_positions_angstrom": [[2.816, 7.611, -17.312], [5.782, 4.609, -17.303], [8.818, 1.641, -17.187], [0.314, 5.138, -17.194], [3.32, 2.118, -17.283], [6.077, 1.887, -17.214], [6.336, 8.156, -17.136], [0.095, 7.916, -17.208], [3.058, 4.882, -17.226], [6.13, 4.966, -14.549], [9.156, 1.968, -14.45], [3.125, 7.928, -14.516], [8.794, 4.672, -14.385], [2.853, 1.6, -14.38], [0.472, 8.285, -14.533], [6.438, 2.308, -14.487], [3.452, 5.224, -14.499], [5.816, 7.625, -14.324], [2.414, 6.862, -11.947], [6.537, 2.207, -11.438], [8.831, 6.727, -11.085], [0.194, 2.211, -11.138], [4.939, 6.797, -10.907], [3.943, 2.267, -10.857], [0.039, 4.501, -9.367], [0.009, 8.951, -9.354], [4.492, 4.555, -9.238], [4.469, 8.999, -9.209], [6.774, 9.019, -7.8], [6.788, 4.483, -7.814], [2.201, -0.012, -7.774], [2.225, 4.512, -7.784], [6.75, 6.751, -6.324], [6.75, 2.25, -6.324], [2.25, 6.751, -6.324], [2.25, 2.25, -6.324], [0.0, 6.751, -4.631], [0.0, 2.25, -4.631], [4.5, 6.751, -4.631], [4.5, 2.25, -4.631], [0.0, 0.0, -2.94], [0.0, 4.501, -2.94], [4.5, 0.0, -2.94], [4.5, 4.501, -2.94], [6.75, 9.002, -1.47], [6.75, 4.501, -1.47], [2.25, 0.0, -1.47], [2.25, 4.501, -1.47], [6.75, 6.751, 0.0], [6.75, 2.25, 0.0], [2.25, 6.751, 0.0], [2.25, 2.25, 0.0], [0.0, 6.751, 1.693], [0.0, 2.25, 1.693], [4.5, 6.751, 1.693], [4.5, 2.25, 1.693], [0.0, 0.0, 3.384], [0.0, 4.501, 3.384], [4.5, 0.0, 3.384], [4.5, 4.501, 3.384], [6.75, 9.002, 4.854], [6.75, 4.501, 4.854], [2.25, 0.0, 4.854], [2.25, 4.501, 4.854], [6.75, 6.751, 6.324], [6.75, 2.25, 6.324], [2.25, 6.751, 6.324], [2.25, 2.25, 6.324], [0.012, 6.771, 8.012], [-0.0, 2.232, 8.053], [4.494, 6.755, 7.976], [4.495, 2.229, 8.018], [4.396, 4.51, 9.654], [4.344, 8.967, 9.693], [0.178, 4.518, 9.701], [0.165, 8.981, 9.771], [6.755, 4.576, 11.004], [6.701, 8.854, 11.087], [2.309, 4.68, 11.282], [2.291, 8.892, 11.362], [2.583, 2.306, 12.229], [6.588, 2.23, 12.205], [6.18, 6.687, 12.659], [4.806, 2.697, 14.423], [1.969, 5.681, 14.682], [4.662, 5.407, 14.769], [4.271, 8.078, 14.811], [7.927, 8.64, 14.728], [1.596, 8.338, 14.858], [1.213, 2.01, 14.876], [7.538, 2.295, 14.82], [7.348, 4.98, 14.903], [4.646, 8.37, 17.568], [7.656, 5.405, 17.576], [1.44, 5.162, 17.518], [1.641, 2.395, 17.604], [7.391, 8.145, 17.58], [1.931, 8.664, 17.622], [4.916, 5.641, 17.588], [7.887, 2.67, 17.649], [4.366, 2.088, 17.777], [7.945, 5.696, 20.325], [1.9, 2.704, 20.354], [4.933, 8.641, 20.349], [7.621, 8.372, 20.492], [1.63, 5.386, 20.489], [4.609, 2.356, 20.488], [7.346, 2.065, 20.666], [1.31, 8.078, 20.659], [4.315, 5.083, 20.65]]}, "structure_relaxed_in_r2scan": {"lattice_angstrom": [[9.0, 0.0, 0.0], [0.0, 9.002, 0.0], [1.515, 0.456, 40.717]], "species": ["Te", "Te", "Te", "Te", "Te", "Pd", "Te", "Pd", "Pd", "Pd", "Pd", "Pd", "Te", "Te", "Te", "Te", "Te", "Te", "Cd", "Cd", "Te", "Te", "Te", "Te", "Cd", "Cd", "Cd", "Cd", "Se", "Se", "Se", "Se", "Cd", "Cd", "Cd", "Cd", "Te", "Te", "Te", "Te", "Cd", "Cd", "Cd", "Cd", "Se", "Se", "Se", "Se", "Cd", "Cd", "Cd", "Cd", "Te", "Te", "Te", "Te", "Cd", "Cd", "Cd", "Cd", "Se", "Se", "Se", "Se", "Cd", "Cd", "Cd", "Cd", "Te", "Te", "Te", "Te", "Cd", "Cd", "Cd", "Cd", "Se", "Se", "Se", "Se", "Cd", "Cd", "Cd", "Te", "Te", "Pd", "Te", "Te", "Pd", "Te", "Pd", "Te", "Pd", "Pd", "Te", "Pd", "Te", "Te", "Te", "Te", "Te", "Te", "Te", "Te", "Pd", "Pd", "Pd", "Te", "Te", "Te"], "cartesian_positions_angstrom": [[2.818, 7.619, -17.289], [5.77, 4.587, -17.277], [8.825, 1.642, -17.188], [0.344, 5.158, -17.242], [3.333, 2.133, -17.396], [6.073, 1.884, -17.243], [6.354, 8.163, -17.185], [0.105, 7.918, -17.226], [3.074, 4.885, -17.248], [6.123, 4.927, -14.545], [9.139, 1.924, -14.441], [3.106, 7.884, -14.506], [8.815, 4.656, -14.391], [2.838, 1.548, -14.305], [0.448, 8.237, -14.54], [6.392, 2.256, -14.483], [3.443, 5.148, -14.508], [5.806, 7.599, -14.318], [2.403, 6.928, -11.913], [6.541, 2.246, -11.455], [8.82, 6.748, -11.052], [0.205, 2.233, -11.098], [4.938, 6.787, -10.912], [3.942, 2.265, -10.84], [0.041, 4.513, -9.332], [0.013, 8.975, -9.32], [4.496, 4.542, -9.218], [4.482, 9.001, -9.2], [6.779, 9.02, -7.792], [6.791, 4.486, -7.807], [2.214, -0.014, -7.769], [2.231, 4.517, -7.774], [6.75, 6.751, -6.324], [6.75, 2.25, -6.324], [2.25, 6.751, -6.324], [2.25, 2.25, -6.324], [0.0, 6.751, -4.631], [0.0, 2.25, -4.631], [4.5, 6.751, -4.631], [4.5, 2.25, -4.631], [0.0, 0.0, -2.94], [0.0, 4.501, -2.94], [4.5, 0.0, -2.94], [4.5, 4.501, -2.94], [6.75, 9.002, -1.47], [6.75, 4.501, -1.47], [2.25, 0.0, -1.47], [2.25, 4.501, -1.47], [6.75, 6.751, 0.0], [6.75, 2.25, 0.0], [2.25, 6.751, 0.0], [2.25, 2.25, 0.0], [0.0, 6.751, 1.693], [0.0, 2.25, 1.693], [4.5, 6.751, 1.693], [4.5, 2.25, 1.693], [0.0, 0.0, 3.384], [0.0, 4.501, 3.384], [4.5, 0.0, 3.384], [4.5, 4.501, 3.384], [6.75, 9.002, 4.854], [6.75, 4.501, 4.854], [2.25, 0.0, 4.854], [2.25, 4.501, 4.854], [6.75, 6.751, 6.324], [6.75, 2.25, 6.324], [2.25, 6.751, 6.324], [2.25, 2.25, 6.324], [0.011, 6.773, 8.009], [0.001, 2.236, 8.058], [4.496, 6.755, 7.979], [4.495, 2.229, 8.019], [4.405, 4.51, 9.653], [4.336, 8.97, 9.692], [0.184, 4.528, 9.695], [0.162, 8.978, 9.762], [6.767, 4.586, 11.003], [6.701, 8.856, 11.079], [2.312, 4.703, 11.274], [2.281, 8.883, 11.356], [2.544, 2.313, 12.174], [6.615, 2.233, 12.206], [6.116, 6.689, 12.624], [4.817, 2.685, 14.417], [1.96, 5.678, 14.687], [4.666, 5.426, 14.762], [4.311, 8.124, 14.793], [7.938, 8.66, 14.738], [1.622, 8.349, 14.857], [1.243, 2.025, 14.828], [7.55, 2.316, 14.817], [7.353, 4.996, 14.899], [4.659, 8.377, 17.574], [7.649, 5.386, 17.576], [1.435, 5.14, 17.554], [1.652, 2.404, 17.604], [7.381, 8.129, 17.614], [1.965, 8.704, 17.604], [4.905, 5.629, 17.545], [7.881, 2.658, 17.624], [4.391, 2.106, 17.817], [7.932, 5.679, 20.326], [1.876, 2.69, 20.386], [4.92, 8.63, 20.37], [7.613, 8.366, 20.522], [1.618, 5.382, 20.532], [4.607, 2.354, 20.531], [7.342, 2.065, 20.701], [1.308, 8.077, 20.712], [4.308, 5.082, 20.713]]}}, {"contact_face": "(10-11)", "contact_strains_percent": [4.2, 0.8], "area_angstrom2": 81.0, "formula": "Cd36Pd12Se16Te45", "electron_barrier_eV": 0.51, "hole_barrier_eV": 0.59, "interface_energy_J_per_m2": 0.59, "rough_electron_barriers_at_the_semiconductors_upper_and_lower_faces_from_the_field_in_its_middle_eV": [0.23, 0.78], "k_mesh": [4, 4, 1], "largest_force_eV_per_angstrom": 0.083, "relaxation_settled": true, "thickest_mixed_layer_angstrom": 0.0, "contact_atoms": 41, "contact_atoms_over_3.6_angstrom_from_the_semiconductors": 30, "structure_from_the_learned_potential": {"lattice_angstrom": [[9.0, 0.0, 0.0], [0.0, 9.002, 0.0], [1.746, 3.893, 41.118]], "species": ["Te", "Te", "Te", "Pd", "Pd", "Pd", "Te", "Te", "Te", "Te", "Te", "Cd", "Cd", "Cd", "Cd", "Te", "Te", "Te", "Te", "Cd", "Cd", "Cd", "Cd", "Se", "Se", "Se", "Se", "Cd", "Cd", "Cd", "Cd", "Te", "Te", "Te", "Te", "Cd", "Cd", "Cd", "Cd", "Se", "Se", "Se", "Se", "Cd", "Cd", "Cd", "Cd", "Te", "Te", "Te", "Te", "Cd", "Cd", "Cd", "Cd", "Se", "Se", "Se", "Se", "Cd", "Cd", "Cd", "Cd", "Te", "Te", "Te", "Te", "Cd", "Cd", "Cd", "Cd", "Se", "Se", "Se", "Se", "Cd", "Cd", "Cd", "Cd", "Te", "Te", "Te", "Te", "Te", "Te", "Pd", "Pd", "Pd", "Te", "Te", "Te", "Te", "Te", "Te", "Pd", "Pd", "Pd", "Te", "Te", "Te", "Te", "Te", "Te", "Pd", "Pd", "Pd", "Te", "Te", "Te"], "cartesian_positions_angstrom": [[6.138, 7.548, -17.477], [0.308, 4.673, -17.399], [3.254, 1.738, -17.355], [7.866, 9.04, -16.158], [1.989, 6.333, -16.231], [4.893, 3.362, -16.071], [3.101, 8.336, -14.752], [2.833, 4.425, -14.493], [6.904, 4.276, -14.369], [0.429, 0.215, -14.096], [6.247, 8.994, -14.035], [0.481, 3.032, -13.908], [6.854, 6.564, -12.667], [2.672, 6.549, -12.485], [6.337, 2.377, -12.251], [0.204, 6.708, -11.057], [3.895, 2.23, -11.003], [8.887, 2.365, -11.013], [4.792, 6.689, -10.714], [0.06, 0.038, -9.399], [4.536, 0.138, -9.271], [-0.009, 4.53, -9.251], [4.48, 4.301, -9.238], [6.815, 9.016, -7.83], [6.739, 4.491, -7.774], [2.241, -0.004, -7.801], [2.222, 4.503, -7.755], [6.75, 6.751, -6.324], [6.75, 2.25, -6.324], [2.25, 6.751, -6.324], [2.25, 2.25, -6.324], [0.0, 6.751, -4.631], [0.0, 2.25, -4.631], [4.5, 6.751, -4.631], [4.5, 2.25, -4.631], [0.0, 0.0, -2.94], [0.0, 4.501, -2.94], [4.5, 0.0, -2.94], [4.5, 4.501, -2.94], [6.75, 9.002, -1.47], [6.75, 4.501, -1.47], [2.25, 0.0, -1.47], [2.25, 4.501, -1.47], [6.75, 6.751, 0.0], [6.75, 2.25, 0.0], [2.25, 6.751, 0.0], [2.25, 2.25, 0.0], [0.0, 6.751, 1.693], [0.0, 2.25, 1.693], [4.5, 6.751, 1.693], [4.5, 2.25, 1.693], [0.0, 0.0, 3.384], [0.0, 4.501, 3.384], [4.5, 0.0, 3.384], [4.5, 4.501, 3.384], [6.75, 9.002, 4.854], [6.75, 4.501, 4.854], [2.25, 0.0, 4.854], [2.25, 4.501, 4.854], [6.75, 6.751, 6.324], [6.75, 2.25, 6.324], [2.25, 6.751, 6.324], [2.25, 2.25, 6.324], [-0.004, 6.804, 8.002], [0.006, 2.191, 8.012], [4.506, 6.779, 8.034], [4.492, 2.203, 8.042], [-0.001, 4.502, 9.579], [4.437, 4.494, 9.665], [0.029, 8.992, 9.782], [4.546, 8.984, 9.8], [6.763, 4.282, 11.038], [2.172, 4.725, 11.099], [2.268, 0.05, 11.301], [6.808, 8.906, 11.31], [2.236, 2.465, 12.481], [6.751, 6.444, 12.53], [6.785, 2.211, 12.825], [2.138, 6.852, 12.897], [4.401, 3.16, 14.178], [0.218, 2.479, 14.535], [4.53, 6.232, 14.376], [8.775, 6.314, 14.559], [5.599, -0.03, 14.835], [1.872, 0.157, 15.452], [0.881, 4.469, 16.25], [4.01, 1.487, 16.365], [7.092, 7.55, 16.489], [2.516, 6.215, 17.455], [8.826, 0.3, 17.692], [5.709, 3.22, 17.655], [8.044, 5.685, 18.142], [2.154, 2.794, 17.892], [5.196, 8.638, 18.062], [3.854, 4.464, 19.197], [6.829, 1.411, 19.322], [0.857, 7.38, 19.265], [8.562, 3.156, 20.461], [2.596, 9.149, 20.393], [5.68, 6.147, 20.338], [2.086, 5.619, 20.907], [4.952, 2.593, 20.991], [7.976, 8.581, 20.995], [6.737, 4.339, 22.114], [0.781, 1.321, 22.075], [3.846, 7.389, 22.039], [2.514, 3.024, 23.335], [5.617, 9.117, 23.122], [8.393, 5.964, 23.525]]}, "structure_relaxed_in_r2scan": {"lattice_angstrom": [[9.0, 0.0, 0.0], [0.0, 9.002, 0.0], [1.721, 3.876, 41.118]], "species": ["Te", "Te", "Te", "Pd", "Pd", "Pd", "Te", "Te", "Te", "Te", "Te", "Cd", "Cd", "Cd", "Cd", "Te", "Te", "Te", "Te", "Cd", "Cd", "Cd", "Cd", "Se", "Se", "Se", "Se", "Cd", "Cd", "Cd", "Cd", "Te", "Te", "Te", "Te", "Cd", "Cd", "Cd", "Cd", "Se", "Se", "Se", "Se", "Cd", "Cd", "Cd", "Cd", "Te", "Te", "Te", "Te", "Cd", "Cd", "Cd", "Cd", "Se", "Se", "Se", "Se", "Cd", "Cd", "Cd", "Cd", "Te", "Te", "Te", "Te", "Cd", "Cd", "Cd", "Cd", "Se", "Se", "Se", "Se", "Cd", "Cd", "Cd", "Cd", "Te", "Te", "Te", "Te", "Te", "Te", "Pd", "Pd", "Pd", "Te", "Te", "Te", "Te", "Te", "Te", "Pd", "Pd", "Pd", "Te", "Te", "Te", "Te", "Te", "Te", "Pd", "Pd", "Pd", "Te", "Te", "Te"], "cartesian_positions_angstrom": [[6.142, 7.558, -17.469], [0.24, 4.652, -17.392], [3.238, 1.743, -17.376], [7.871, 9.061, -16.144], [1.911, 6.306, -16.222], [4.872, 3.359, -16.057], [3.081, 8.251, -14.788], [2.804, 4.417, -14.508], [6.874, 4.31, -14.397], [0.418, 0.168, -14.074], [6.279, 9.024, -14.022], [0.448, 3.024, -13.882], [6.863, 6.594, -12.653], [2.676, 6.547, -12.479], [6.361, 2.395, -12.244], [0.214, 6.698, -11.047], [3.92, 2.233, -11.011], [8.9, 2.367, -10.998], [4.791, 6.688, -10.714], [0.051, 0.024, -9.379], [4.531, 0.139, -9.261], [-0.002, 4.533, -9.221], [4.483, 4.3, -9.227], [6.813, 9.016, -7.828], [6.745, 4.489, -7.77], [2.242, -0.004, -7.799], [2.233, 4.504, -7.749], [6.75, 6.751, -6.324], [6.75, 2.25, -6.324], [2.25, 6.751, -6.324], [2.25, 2.25, -6.324], [0.0, 6.751, -4.631], [0.0, 2.25, -4.631], [4.5, 6.751, -4.631], [4.5, 2.25, -4.631], [0.0, 0.0, -2.94], [0.0, 4.501, -2.94], [4.5, 0.0, -2.94], [4.5, 4.501, -2.94], [6.75, 9.002, -1.47], [6.75, 4.501, -1.47], [2.25, 0.0, -1.47], [2.25, 4.501, -1.47], [6.75, 6.751, 0.0], [6.75, 2.25, 0.0], [2.25, 6.751, 0.0], [2.25, 2.25, 0.0], [0.0, 6.751, 1.693], [0.0, 2.25, 1.693], [4.5, 6.751, 1.693], [4.5, 2.25, 1.693], [0.0, 0.0, 3.384], [0.0, 4.501, 3.384], [4.5, 0.0, 3.384], [4.5, 4.501, 3.384], [6.75, 9.002, 4.854], [6.75, 4.501, 4.854], [2.25, 0.0, 4.854], [2.25, 4.501, 4.854], [6.75, 6.751, 6.324], [6.75, 2.25, 6.324], [2.25, 6.751, 6.324], [2.25, 2.25, 6.324], [-0.004, 6.805, 8.002], [0.008, 2.189, 8.015], [4.508, 6.773, 8.04], [4.494, 2.201, 8.047], [-0.004, 4.504, 9.575], [4.454, 4.489, 9.677], [0.054, 8.988, 9.784], [4.546, 8.982, 9.805], [6.778, 4.261, 11.052], [2.173, 4.744, 11.085], [2.28, 0.054, 11.31], [6.822, 8.882, 11.298], [2.228, 2.487, 12.456], [6.75, 6.441, 12.524], [6.774, 2.176, 12.822], [2.145, 6.835, 12.907], [4.398, 3.186, 14.144], [0.237, 2.492, 14.547], [4.565, 6.182, 14.389], [8.796, 6.278, 14.571], [5.623, 0.018, 14.85], [1.9, 0.191, 15.449], [1.001, 4.464, 16.203], [4.02, 1.55, 16.358], [7.09, 7.547, 16.46], [2.518, 6.229, 17.443], [8.812, 0.291, 17.691], [5.727, 3.257, 17.653], [7.951, 5.74, 18.202], [2.167, 2.809, 17.876], [5.211, 8.693, 18.021], [3.867, 4.465, 19.195], [6.855, 1.44, 19.303], [0.86, 7.39, 19.26], [8.582, 3.184, 20.459], [2.591, 9.137, 20.411], [5.711, 6.144, 20.282], [2.096, 5.607, 20.878], [4.994, 2.564, 20.999], [7.946, 8.618, 20.984], [6.749, 4.335, 22.109], [0.755, 1.318, 22.067], [3.823, 7.395, 22.055], [2.475, 3.026, 23.335], [5.584, 9.157, 23.101], [8.341, 5.959, 23.583]]}}], "notes_on_the_results": {"notes": ["along (001) this ordered alloy is a stack of pure planes, and the search tried only three of each face's four endings, so which parent compound's layer meets the contact, and a surplus of up to a plane, may come from that limit or from only a slight preference"]}, "run_times": ["structure search with the learned potential PET-MAD, 2 runs (109 to 110 atoms): 465 to 468 s each on 16 vCPUs (AMD EPYC).", "r²SCAN relaxation in our DFT code, 2 runs (109 to 110 atoms): 140 to 165 s each on 16 vCPUs (AMD EPYC).", "r²SCAN single point in our DFT code (110 atoms): 1,748 s on 16 vCPUs (AMD EPYC).", "r²SCAN single point in our DFT code (109 atoms): 287 s on 16 vCPUs (AMD EPYC)."]}